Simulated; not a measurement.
{"formula": "UNi4P2", "space_group": "P4_2/mnm", "property": "magnetic ground state among collinear orders", "method": {"name": "r²SCAN", "program": "dft", "known_error": "On compounds of Ce, Yb and the actinides in our tests, it told rightly whether a magnet has a net moment or is an antiferromagnet in 29 of 41, and gave moments to 30 of 43 that have no magnetic order."}, "notes": ["The moments are spins alone, and a site's is that within a sphere whose radius is about 0.4 of its atom's shortest bond.", "The values with spin–orbit coupling rest on a further run, with no atom moved and the spins started along c. All the others leave it out.", "A partly filled 5f shell has several states in r²SCAN, and a calculation can end in one that is up to 0.1 eV per atom above the lowest, with another gap and another ranking of the magnetic orders. In our tests, r²SCAN's volumes for metals with moments on uranium ran from 4% too small to 7% too large.", "The moments on uranium are the spins alone, without the orbital moment, which opposes the spin and is usually as large or larger. The real moments on uranium, and their order, may be quite different, and in many such metals they vanish.", "The fillings of the 5f orbitals in these states weren't compared, so some of the difference between them may not be a coupling of the spins.", "DFT can miss strong correlation in the 5f bands of uranium, so the real states at the Fermi level may be quite different.", "r²SCAN can give a metal moments that are too large, or that the real one lacks, and can choose the wrong order."], "caution": "Some of these results are doubtful; see the notes after them.", "values": {"magnetic_order": "antiferromagnetic", "kind_of_order_is_decided_in_this_method": true, "net_moment_μB_per_formula_unit": 0.0, "site_moments_μB": {"U": [1.8, -1.8]}, "with_spin_orbit": {"sizes_of_spin_moments_μB": {"U": 1.61}}, "without_it_on_the_same_k_points": {"sizes_of_spin_moments_μB": {"U": 1.8}}, "list_of_orders": [{"order": "the ground state's order (spins opposed in none of the U–U pairs at 3.63 Å, all at 5.30 Å and none at 7.04 Å)", "energy_meV_per_magnetic_atom": -31}, {"order": "spins opposed in none of the U–U pairs at 3.63 Å, half at 5.30 Å and all at 7.04 Å", "energy_meV_per_magnetic_atom": -19.4}, {"order": "spins opposed in none of the U–U pairs at 3.63 Å, half at 5.30 Å and half at 7.04 Å", "energy_meV_per_magnetic_atom": -17.2}, {"order": "spins opposed in half of the U–U pairs at 3.63 Å, 3/4 at 5.30 Å and 1/4 at 7.04 Å", "energy_meV_per_magnetic_atom": -5.2}, {"order": "parallel spins", "energy_meV_per_magnetic_atom": 0}, {"order": "spins opposed in all of the U–U pairs at 3.63 Å, half at 5.30 Å and all at 7.04 Å", "energy_meV_per_magnetic_atom": 9.7}]}, "structure": {"cell": {"a": 7.042, "c": 3.628}, "sites": [["U", "2a", 0, 0, 0], ["Ni", "8i", 0.1603, 0.588, 0], ["P", "4f", 0.2799, 0.2799, 0]], "relaxed_in": "r²SCAN", "starting_structure": "a calculated one from the Materials Project"}, "ground_state": {"method": "r²SCAN", "program": "dft", "energy_above_hull_meV_per_atom": 0}, "notes_on_the_results": {"notes": ["By their coarse meshes of k-points, the list's energies can be several meV off.", "Spins are parallel out to 3.63 Å, and opposed in all of the U–U pairs at 5.30 Å and in none at 7.04 Å. The spins form alternating (100) layers, 3.5 Å apart.", "This is the lowest state found from ten collinear starts. The list's distances and energies, per U, are from rougher runs with fewer k-points, on the structure relaxed from parallel spins. With the full k-points, and relaxed only where that promised a gain, this state lies 30 meV per U below parallel spins. Relaxing this order promised next to no gain, so its structure is the one to which the parallel start relaxed. The list leaves out further states, from −4.6 up."]}}